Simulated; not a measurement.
{"formula": "Pd2Se", "space_group": "C2/c", "property": "orbital make-up of the electronic states", "method": {"name": "r²SCAN, with Löwdin's projections of the states", "program": "our DFT code", "known_error": "In our tests on 61 crystals, our DFT code and VASP agreed within 0.05 eV on a centre and 1 point on a share nine times in ten, but another choice of orbitals often changes a share by 10 to 60% of itself, and typically moves a centre by 0.1 eV, or by 0.3 for an early metal's d and 0.7 for a metal's p."}, "notes": ["Our DFT code projects the states on free atoms' orbitals, made orthogonal by Löwdin's method, and our own script averages over energy, so counts and shares are approximate.", "A shell's centre is the mean energy of the middle 80% of its filled states, over all its element's atoms, and its marks are the means around their 10% and 90% points. Its count includes its share of the bonds, so a formally empty shell has one too.", "Energies are from the Fermi level, and states are counted down to −12 eV, or −17 for Se 4p. A shell may have gaps between its marks, so its centre is a mean and needn't be a level. Weight in a distant band can pull a mark far out, and the centre too.", "Densities of states are of both spins, and are converged to about 5%, except beside narrow peaks and in dips. Those at the Fermi level are averaged over about 0.1 eV, so beside a steep edge they take in its tail.", "The rest of the states lies in shells that aren't named, such as most elements' outer s, or in no orbital, as between the atoms. Most metals' empty p shells aren't projected on, so their neighbours' counts and shares take in part of that weight.", "These states are calculated without spin–orbit coupling, which would split Se 4p."], "values": {"filled_shells": {"Pd 4d": {"electrons_per_atom": 9.2, "centre_eV": -2.8, "lower_mark_eV": -5.0, "upper_mark_eV": -1.1}, "Se 4p": {"electrons_per_atom": 4.2, "centre_eV": -4.7, "lower_mark_eV": -6.6, "upper_mark_eV": -0.9}}, "states_at_the_fermi_level_per_eV_per_atom": 0.53, "mean_states_per_eV_per_atom_in_ranges_from_the_fermi_level": {"−1.5 to 0 eV": 0.89, "−0.3 to 0 eV": 0.48, "0 to 0.3 eV": 0.59, "0 to 1.5 eV": 0.51}, "shares_at_the_fermi_level_percent": {"Pd 4d": 55, "Se 4p": 36, "the rest": 9}, "states_at_the_fermi_level_per_eV_per_atom_of_its_element": {"Pd 4d": 0.43, "Se 4p": 0.57}}, "structure": {"cell": {"a": 5.865, "b": 9.581, "c": 3.728, "beta": 108.93}, "sites": [["Pd", "8f", 0.1852, 0.11, 0.0913], ["Se", "4e", 0, 0.3345, 0.25]], "relaxed_in": "r²SCAN", "starting_structure": "a calculated one from the Alexandria database"}, "ground_state": {"method": "r²SCAN", "program": "our DFT code", "energy_above_hull_meV_per_atom": 103, "magnetic_order": "none"}, "notes_on_the_results": {"notes": ["Within 1.5 eV of the Fermi level the density of states, per eV and atom and averaged over about 0.1 eV, is highest (1.79) at the lower end of that range. Within 1.5 eV of the Fermi level it is lowest (0.19) at the upper end of that range."]}, "run_times": {"this_property": ["Our DFT code, r²SCAN single point with density of states (6 atoms, 640 k-points, 3,724-point k-mesh for the density of states): 29 s on 16 vCPUs (AMD EPYC)."]}}